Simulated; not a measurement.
{"formula": "K2CuPu3O12", "space_group": "C2/m", "property": "magnetic ground state among collinear orders", "method": {"name": "r²SCAN", "program": "dft", "known_error": "On compounds of Ce, Yb and the actinides in our tests, it told rightly whether a magnet has a net moment or is an antiferromagnet in 29 of 41, and gave moments to 30 of 43 that have no magnetic order."}, "notes": ["The moments are spins alone, and a site's is that within a sphere whose radius is about 0.4 of its atom's shortest bond.", "A label such as Pu1 counts that element's sites, in the structure's order.", "The values with spin–orbit coupling rest on a further run, with no atom moved and the spins started along c. All the others leave it out. A small change in an actinide's spin doesn't show that the coupling matters little.", "A partly filled 5f shell has several states in r²SCAN, and a calculation can end in one that is up to 0.1 eV per atom above the lowest, with another gap and another ranking of the magnetic orders. An order of the 5f electrons can distort a crystal far more here than it really does: in our tests it strained a cubic one by 3.5%.", "The moments on plutonium are the spins alone, without the orbital moment, which opposes the spin and is usually as large or larger. The real moments on plutonium, and their order, may be quite different, or they may vanish.", "r²SCAN puts the filled 5f levels of plutonium too high and the empty ones too low, so the real gap may be much wider than r²SCAN's, as it was by 1.5 to 2 eV in our tests of three dioxides."], "caution": "Some of these results are doubtful; see the notes after them.", "structure": {"cell": {"a": 11.286, "b": 7.779, "c": 7.68, "beta": 119.72}, "sites": [["K", "4i", 0.4149, 0, 0.7076], ["Cu", "2a", 0, 0, 0], ["Pu", "2c", 0, 0, 0.5], ["Pu", "4e", 0.25, 0.25, 0], ["O", "4i", 0.1465, 0, 0.4739], ["O", "4i", 0.3203, 0, 0.9963], ["O", "8j", 0.0934, 0.2151, 0.7284], ["O", "8j", 0.138, 0.1719, 0.1075]], "relaxed_in": "r²SCAN", "starting_structure": "a calculated one from the Alexandria database"}, "values": {"magnetic_order": "antiferromagnetic", "kind_of_order_is_decided_in_this_method": false, "net_moment_μB_per_formula_unit": 0.0, "site_moments_μB": {"Cu": [0.54, -0.54], "Pu1": [1.62, -1.62], "Pu2": [1.2, -1.2], "O1": [0.09, -0.09], "O3": [0.06, -0.06], "O2": [0.09, -0.09]}, "with_spin_orbit": {"sizes_of_spin_moments_μB": {"Cu": 0.54, "Pu": {"from": 1.11, "to": 1.49}}}, "without_it_on_the_same_k_points": {"sizes_of_spin_moments_μB": {"Cu": 0.54, "Pu": {"from": 1.2, "to": 1.62}}}}, "ground_state": {"method": "r²SCAN", "program": "dft", "energy_above_hull_meV_per_atom": 76}, "notes_on_the_results": {"notes": ["By their coarse meshes of k-points, the list's energies can be several meV off.", "The crystal's relaxation began in space group R-3m with 18 atoms in the primitive cell, and didn't keep that symmetry.", "The magnetic order is undecided, since the runs disagree on how the lowest states rank. One of them has a net moment of 1.0 μB per formula unit, and the values are for another. Spins are parallel out to 3.43 Å, and opposed in half of the Cu–Pu1 pairs at 3.84 Å and in none of the Pu2–Pu2 pairs at 3.89 Å. The spins form (001) layers 3.3 Å apart, two up and two down.", "This is the lowest state found from 15 collinear starts. The list's distances and energies, per Cu or Pu atom, are from rougher runs with fewer k-points, on one structure from earlier in the search, far from the final one. The order that ends lowest has 1/6 of Cu–Pu at 3.57 Å, 1/3 of Pu–Pu at 3.94 Å and 1/3 at 5.95 Å opposed. With the two compared states relaxed and with the full k-points, this state lies 211 meV per Cu or Pu atom below the state that parallel spins led to. Some spins of a parallel start turned over by themselves, so there is no relaxed parallel state to compare with. The list leaves out further states, from 0.0 up. In the list, the state at 0 is a metal.", "This order ends lower than any in the list, after a relaxation that strains the crystal by up to 7.5% and shifts atoms by up to 0.74 Å."]}}